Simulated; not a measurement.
{"material": "amorphous SiO₂/largely crystalline HfO₂ with an oxide layer of 50% Be and 50% P", "family": "dipole layers between amorphous silica and largely crystalline hafnia", "design": {"dopant": "Be", "codopant": "P", "share": 50}, "added_cations_1e14_per_cm2": {"Be": 3.63, "P": 3.63}, "method": "Learned potentials made this structure. NEP89 quenched the two films, and PET-MAD relaxed them, and then, with every mass set to 25 u, melted the middle of the stack at 5000 K, held it at 3200 K for 4.5 ps, cooled it to 1400 K in 9 ps and then to 100 K, and relaxed it. r²SCAN at 500 eV (PAW, Γ point, dipole correction) then relaxed it for up to 12 steps, towards 0.12 eV/Å. Atoms tagged 0 stayed where the potentials put them, and those tagged 2 moved as one body. The undoped stacks' and crystalline oxides' values were calculated beforehand in the DFT code, with the same PAW files. A threshold shift is the vacuum step of a blank, which is the same stack with a layer of HfO₂, less this stack's. In trials with P alone, no chain of bonds joined the silica to the hafnia in 3 of 16 cells. The shift of such a cell is that of two separate faces with the oxide between them, and not of a bonded gate stack.", "check_against_measurements": "This method missed its check: for six elements, differences between mean shifts were 0.32 V off, where 0.25 was allowed and predicting no change gives 0.44. That supports a large change's direction, and not its size. The other quantities are unchecked. No measured shift was compared for Be. No measured shift was compared for P.", "limits": "There is no silicon channel, gate metal or fixed charge, and the layer was put at the interface by hand. The potentials have no explicit long-range electrostatics. PET-MAD's energies favour large dipoles more than r²SCAN's do, so it probably exaggerates differences between layers. The slab's free faces can set its gap. The melt's height is fixed by an assumed volume for each oxide, which the added thickness mostly repeats.", "note": "This is one small glass. Its step scatters from glass to glass by 0.6 to 1.2 V, depending on the layer, so only the mean of many is a prediction. A state's shares are as the DFT code divides it among the atoms, and another division would give other shares.", "zero_of_the_shifts": "The blank only adds HfO₂ to HfO₂, which should shift nothing, yet its vacuum step lies 0.26 ± 0.05 V from that of the stack with no layer, for an unknown cause. So the zero of these shifts is unsure by about that much, and those from the blank were mostly more negative than the measured ones. This layer's mean shift is negative from the blank and positive from the stack with no layer, so the calculation doesn't show which way it moves a threshold.", "threshold_shift_of_all_cells_V": {"mean": -0.254, "standard_error": 0.106, "cells": 126, "mean_from_the_stack_with_no_layer": 0.026}, "r2SCAN": {"vacuum_step_hafnia_less_silica_eV": -1.693, "slab_gap_eV": 4.002, "highest_filled_state_shares": {"Si": 0.01, "O": 0.92, "Hf": 0.05, "P": 0.01, "Be": 0.01}, "lowest_empty_state_shares": {"Si": 0.0, "O": 0.4, "Hf": 0.59, "P": 0.0, "Be": 0.0}, "threshold_shift_V": -0.389, "largest_force_left_eV_per_angstrom": 0.081, "dopants": {"Be": {"effective_coordination_number": 3.3, "oxygen_bond_angstrom": 1.578, "share_of_its_oxygens_on_Si": 0.33, "share_of_its_oxygens_on_Hf": 0.5}, "P": {"effective_coordination_number": 3.94, "oxygen_bond_angstrom": 1.537, "share_of_its_oxygens_on_Si": 0.2, "share_of_its_oxygens_on_Hf": 0.6}}, "Si_O_Si_bridges": 42, "oxygens_on_one_Si": 12, "O_O_bonds": 0}, "structure_from_the_learned_potentials": {"cell_angstrom": [10.5, 10.5, 29.0], "elements": "Si Si Si O O Si O Si O O O O O Si O Si O Si O O O Si O O Si O O O O O Si Si Si O Si Si O Si O O O O Si O Si O O O O O Si Si O O O Si Si O O O Si O O Si O O O O O O O O Hf O O O Hf O O O O O O O O O O O Hf Hf O O O O Hf O Hf Hf Hf Hf Hf O O O O Hf O Hf O Hf Hf O O O O Hf O O Hf O Hf Hf Hf O O Hf Hf O Hf Hf O O O O Hf O O O O O O O O O P Be O O O P O O O Be O O Be P Be O O O O P O O", "tags": "1000001001111010101000100000111111001100000110100011111111101111011010001222122122122221111112211121212112121222112111222112211122122121112212211111111111111111111111", "positions_angstrom": [[6.026, 3.593, 13.553], [4.351, 6.326, 8.876], [2.448, 8.462, 8.028], [2.838, 4.144, 6.187], [7.627, 9.33, 5.33], [5.653, 1.527, 7.777], [5.156, 0.785, 9.095], [7.677, 0.293, 6.024], [6.146, 0.677, 6.458], [0.621, 4.671, 14.002], [6.32, 7.658, 11.974], [2.608, 6.024, 12.626], [1.658, 6.964, 14.926], [7.079, 5.138, 6.13], [4.558, 9.456, 10.781], [1.261, 4.443, 6.437], [1.577, 5.882, 10.04], [0.442, 7.311, 6.378], [4.013, 6.06, 10.456], [1.574, 8.473, 6.644], [0.241, 3.421, 5.636], [9.214, 2.897, 5.952], [8.388, 6.049, 12.364], [8.537, 1.519, 5.293], [8.112, 7.9, 5.96], [5.745, 7.101, 8.718], [7.882, 7.853, 7.581], [10.353, 6.924, 7.829], [9.68, 5.236, 9.935], [0.579, 1.991, 11.412], [0.846, 8.591, 10.817], [9.911, 0.926, 11.052], [6.86, 6.396, 12.869], [10.177, 7.512, 11.124], [7.291, 6.694, 8.57], [4.309, 4.074, 6.866], [7.705, 0.559, 14.388], [5.292, 8.913, 12.129], [3.362, 9.729, 8.375], [4.557, 2.524, 7.178], [8.149, 4.062, 5.568], [8.451, 0.153, 7.442], [8.473, 1.536, 8.31], [0.046, 9.997, 10.901], [3.914, 10.489, 9.705], [7.405, 5.312, 7.722], [1.42, 8.481, 9.298], [3.285, 7.091, 7.942], [7.002, 2.208, 8.38], [9.685, 7.836, 5.525], [2.682, 5.354, 11.124], [9.068, 6.392, 10.931], [7.857, 6.902, 10.02], [4.496, 3.136, 13.714], [2.62, 3.695, 11.206], [2.216, 2.112, 11.392], [5.206, 0.574, 16.297], [9.09, 1.355, 9.762], [2.78, 1.484, 12.792], [4.376, 4.826, 8.3], [3.597, 1.858, 14.116], [6.102, 4.937, 12.668], [2.497, 2.01, 15.33], [0.395, 5.671, 8.93], [0.984, 4.418, 8.057], [2.844, 1.081, 10.283], [3.987, 0.987, 17.336], [9.368, 2.627, 7.55], [5.8, 6.627, 17.665], [7.318, 6.586, 5.395], [1.026, 5.926, 5.8], [5.529, 4.662, 5.94], [1.632, 0.386, 16.596], [3.864, 6.423, 21.884], [6.352, 1.177, 23.643], [3.865, 9.922, 21.886], [6.398, 6.61, 19.542], [6.394, 6.423, 21.686], [1.147, 6.419, 21.708], [5.208, 4.907, 20.069], [6.351, 4.674, 23.641], [3.552, 1.169, 23.704], [4.78, 3.665, 17.291], [8.792, 8.171, 23.707], [1.106, 4.67, 23.664], [6.352, 8.179, 23.636], [9.121, 2.916, 21.892], [6.74, 3.01, 18.941], [1.714, 9.622, 19.739], [5.842, 7.645, 16.008], [2.745, 3.844, 18.867], [0.284, 4.642, 19.923], [5.148, 7.984, 20.039], [6.394, 9.93, 21.682], [2.403, 6.42, 23.287], [5.755, 9.566, 16.418], [1.087, 6.419, 19.367], [8.798, 1.28, 15.931], [10.239, 1.168, 22.187], [9.246, 8.689, 18.301], [7.644, 9.921, 23.271], [8.682, 0.816, 12.182], [1.148, 9.921, 21.706], [2.344, 1.076, 19.758], [2.956, 4.761, 15.215], [2.403, 2.918, 23.287], [8.26, 7.616, 16.622], [10.236, 4.668, 22.189], [2.532, 7.693, 19.916], [7.644, 6.421, 23.274], [2.403, 9.92, 23.288], [9.121, 9.919, 21.89], [8.395, 0.003, 17.848], [3.496, 9.572, 18.802], [6.396, 2.919, 21.684], [1.149, 2.714, 19.508], [1.238, 2.084, 17.596], [8.71, 2.582, 17.503], [7.644, 2.917, 23.273], [3.552, 8.17, 23.703], [4.983, 4.672, 22.168], [6.745, 3.591, 16.939], [2.666, 3.619, 16.655], [1.148, 2.914, 21.705], [3.867, 2.921, 21.888], [8.159, 1.576, 19.081], [4.702, 3.184, 19.31], [0.665, 4.308, 16.526], [4.982, 8.174, 22.165], [4.984, 1.172, 22.167], [2.26, 9.022, 16.169], [1.107, 8.172, 23.664], [8.79, 4.667, 23.705], [0.588, 9.82, 18.109], [10.237, 8.17, 22.189], [7.921, 7.884, 19.416], [9.945, 1.477, 19.965], [6.731, 3.825, 14.977], [1.108, 1.172, 23.664], [8.794, 1.167, 23.706], [7.969, 5.24, 17.565], [9.122, 6.42, 21.895], [3.55, 4.672, 23.702], [4.918, 1.278, 19.923], [2.444, 7.487, 16.114], [2.05, 5.548, 14.165], [6.722, 6.83, 14.419], [6.346, 10.263, 12.465], [6.757, 2.263, 12.784], [10.361, 4.316, 15.237], [0.024, 8.121, 19.929], [10.04, 6.659, 17.82], [9.493, 3.055, 15.068], [2.908, 7.694, 12.718], [4.218, 8.44, 13.2], [10.437, 0.329, 15.64], [3.883, 0.558, 18.964], [7.343, 0.832, 12.938], [3.849, 8.225, 19.347], [6.516, 1.557, 16.544], [4.628, 0.769, 14.767], [9.341, 5.594, 15.519], [3.942, 7.281, 15.85], [8.895, 6.223, 16.87], [1.98, 8.527, 11.899], [2.098, 6.814, 17.478]]}, "structure_after_r2SCAN": {"cell_angstrom": [10.5, 10.5, 29.0], "elements": "Si Si Si O O Si O Si O O O O O Si O Si O Si O O O Si O O Si O O O O O Si Si Si O Si Si O Si O O O O Si O Si O O O O O Si Si O O O Si Si O O O Si O O Si O O O O O O O O Hf O O O Hf O O O O O O O O O O O Hf Hf O O O O Hf O Hf Hf Hf Hf Hf O O O O Hf O Hf O Hf Hf O O O O Hf O O Hf O Hf Hf Hf O O Hf Hf O Hf Hf O O O O Hf O O O O O O O O O P Be O O O P O O O Be O O Be P Be O O O O P O O", "tags": "1000001001111010101000100000111111001100000110100011111111101111011010001222122122122221111112211121212112121222112111222112211122122121112212211111111111111111111111", "positions_angstrom": [[6.012, 3.669, 13.379], [4.351, 6.326, 8.876], [2.448, 8.462, 8.028], [2.838, 4.144, 6.187], [7.627, 9.33, 5.33], [5.653, 1.527, 7.777], [5.164, 0.788, 9.094], [7.677, 0.293, 6.024], [6.146, 0.677, 6.458], [0.642, 4.823, 13.848], [6.334, 7.736, 11.901], [2.648, 6.092, 12.57], [1.689, 7.141, 14.745], [7.079, 5.138, 6.13], [4.516, 9.496, 10.766], [1.261, 4.443, 6.437], [1.595, 5.921, 10.009], [0.442, 7.311, 6.378], [4.033, 6.079, 10.448], [1.574, 8.473, 6.644], [0.241, 3.421, 5.636], [9.214, 2.897, 5.952], [8.4, 6.105, 12.355], [8.537, 1.519, 5.293], [8.112, 7.9, 5.96], [5.745, 7.101, 8.718], [7.882, 7.853, 7.581], [10.353, 6.924, 7.829], [9.712, 5.241, 9.955], [0.578, 2.038, 11.373], [0.86, 8.625, 10.813], [9.919, 0.956, 11.041], [6.855, 6.461, 12.786], [10.197, 7.54, 11.121], [7.291, 6.694, 8.57], [4.309, 4.074, 6.866], [7.589, 0.759, 14.329], [5.299, 8.978, 12.081], [3.362, 9.729, 8.375], [4.557, 2.524, 7.178], [8.149, 4.062, 5.568], [8.451, 0.153, 7.442], [8.473, 1.536, 8.31], [0.055, 10.028, 10.919], [3.896, 10.522, 9.678], [7.405, 5.312, 7.722], [1.412, 8.504, 9.29], [3.285, 7.091, 7.942], [7.002, 2.208, 8.38], [9.685, 7.836, 5.525], [2.692, 5.394, 11.092], [9.098, 6.413, 10.926], [7.884, 6.897, 10.007], [4.47, 3.257, 13.552], [2.619, 3.737, 11.158], [2.212, 2.156, 11.311], [5.194, 0.773, 16.225], [9.085, 1.35, 9.757], [2.816, 1.505, 12.679], [4.376, 4.826, 8.3], [3.6, 1.972, 13.99], [6.092, 5.022, 12.512], [2.471, 2.171, 15.161], [0.401, 5.679, 8.92], [0.984, 4.418, 8.057], [2.816, 1.138, 10.185], [3.953, 1.256, 17.211], [9.368, 2.627, 7.55], [5.822, 6.735, 17.456], [7.318, 6.586, 5.395], [1.026, 5.926, 5.8], [5.529, 4.662, 5.94], [1.539, 0.575, 16.395], [3.767, 6.667, 21.699], [6.254, 1.421, 23.458], [3.767, 10.167, 21.7], [6.291, 6.845, 19.37], [6.297, 6.668, 21.501], [1.05, 6.663, 21.522], [5.096, 5.157, 19.891], [6.254, 4.919, 23.455], [3.455, 1.414, 23.519], [4.728, 3.894, 17.128], [8.694, 8.415, 23.521], [1.009, 4.914, 23.478], [6.254, 8.424, 23.451], [9.024, 3.16, 21.706], [6.681, 3.296, 18.782], [1.616, 9.876, 19.563], [5.819, 7.835, 15.854], [2.667, 4.056, 18.703], [0.196, 4.885, 19.745], [5.048, 8.222, 19.831], [6.296, 10.174, 21.497], [2.306, 6.664, 23.102], [5.714, 9.751, 16.352], [1.016, 6.658, 19.198], [8.755, 1.521, 15.8], [10.142, 1.412, 22.001], [9.164, 8.909, 18.11], [7.547, 10.166, 23.086], [8.693, 0.88, 12.177], [1.051, 10.166, 21.52], [2.255, 1.328, 19.604], [2.967, 4.927, 15.099], [2.306, 3.163, 23.101], [8.231, 7.843, 16.403], [10.139, 4.912, 22.004], [2.44, 7.956, 19.752], [7.547, 6.665, 23.088], [2.306, 10.165, 23.102], [9.024, 10.163, 21.704], [8.373, 0.244, 17.667], [3.395, 9.835, 18.618], [6.299, 3.164, 21.498], [1.047, 2.956, 19.313], [1.17, 2.266, 17.416], [8.667, 2.835, 17.357], [7.547, 3.162, 23.087], [3.454, 8.414, 23.518], [4.885, 4.917, 21.982], [6.684, 3.858, 16.779], [2.65, 3.768, 16.51], [1.051, 3.159, 21.519], [3.77, 3.166, 21.702], [8.063, 1.824, 18.883], [4.643, 3.412, 19.143], [0.648, 4.514, 16.38], [4.884, 8.418, 21.98], [4.887, 1.417, 21.981], [2.196, 9.222, 15.974], [1.01, 8.416, 23.478], [8.693, 4.912, 23.519], [0.517, 10.044, 17.918], [10.14, 8.415, 22.004], [7.824, 8.107, 19.202], [9.846, 1.714, 19.781], [6.74, 3.858, 14.797], [1.011, 1.416, 23.478], [8.697, 1.411, 23.52], [7.999, 5.432, 17.321], [9.024, 6.664, 21.709], [3.453, 4.916, 23.516], [4.843, 1.508, 19.763], [2.413, 7.693, 15.96], [2.057, 5.678, 14.054], [6.669, 6.876, 14.336], [6.353, 10.332, 12.384], [6.717, 2.344, 12.576], [10.355, 4.524, 15.083], [-0.07, 8.367, 19.751], [9.996, 6.904, 17.636], [9.468, 3.283, 14.922], [2.926, 7.758, 12.722], [4.26, 8.508, 13.192], [10.361, 0.541, 15.43], [3.785, 0.814, 18.807], [7.312, 0.934, 12.85], [3.742, 8.489, 19.161], [6.486, 1.765, 16.516], [4.646, 0.935, 14.679], [9.385, 5.849, 15.311], [3.918, 7.49, 15.778], [8.886, 6.456, 16.653], [2.002, 8.576, 11.885], [2.024, 7.051, 17.321]]}, "run_times": ["melt and quench of 2 cells with the learned potential PET-MAD, 64 runs (166 atoms): 2,256 to 5,092 s each on 4 vCPUs (AMD EPYC, Intel Xeon).", "r²SCAN relaxation, 126 runs (166 atoms): 120 to 810 s each on 16 vCPUs (AMD EPYC, Intel Xeon).", "HSE06 single point, 4 runs (166 atoms): 592 to 668 s each on 16 vCPUs (AMD EPYC, Intel Xeon)."]}